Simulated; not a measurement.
{"formula": "LaRh3P", "space_group": "I4mm", "property": "Bader charges", "method": {"name": "r²SCAN, with Bader's analysis of the density", "program": "our DFT code", "known_error": "In our tests on over 100 crystals, our DFT code's and VASP's mean charges of an element differed by 0.01 e in the median, and by about 0.3 e at most, in perchlorates, where our DFT code's match a calculation with all the electrons."}, "notes": ["Sites are numbered by element in the order of the structure's list, and are given only where an element's atoms differ by 0.05 e or more.", "A Bader charge is not an oxidation state: in a salt it's usually smaller, and in an alloy it also counts how the atoms share the space.", "Our own script averages the atoms' charges, and gives any maximum of the density on a bond between two like atoms of a non-metal or metalloid to those atoms.", "Electrons between the atoms, as in an electride, count as an atom's unless the density has a maximum there."], "structure": {"cell": {"a": 4.081, "c": 10.392}, "sites": [["La", "2a", 0, 0, 0], ["Rh", "2a", 0, 0, 0.4297], ["Rh", "4b", 0, 0.5, 0.2485], ["P", "2a", 0, 0, 0.6452]], "relaxed_in": "r²SCAN", "starting_structure": "a calculated one from the Alexandria database"}, "values": {"mean_charges_e": {"La": 1.58, "Rh": -0.48, "P": -0.15}, "charges_of_unlike_sites_e": {"Rh1": -0.65, "Rh2": -0.39}, "mean_basin_volumes_Å3": {"La": 19.3, "Rh": 17.8, "P": 13.7}}, "ground_state": {"method": "r²SCAN", "program": "our DFT code", "energy_above_hull_meV_per_atom": 0, "magnetic_order": "none"}, "run_times": {"this_property": ["Our DFT code, r²SCAN single point with Bader charges (5 atoms, 972 k-points): 25 s on 4 vCPUs (AMD EPYC)."]}}